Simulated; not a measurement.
{"formula": "RhPtGe2", "space_group": "P2_1/m", "property": "optical response and colour of a metal", "method": {"name": "r²SCAN", "program": "dft", "known_error": "In our tests on 21 metals, its reflectance near 633 nm missed the measured one by 4 percentage points in the median, but by 19 to 28 in copper, TiN and AuAl₂, and in an earlier test by 38 in VN."}, "notes": ["The spectrum is that of independent particles, without local fields or spin–orbit coupling. The free electrons' damping isn't calculated, but taken as 0.1 eV. The transitions between bands are smeared by 0.1 eV, and their lifetimes, which would smooth peaks and dips, are left out.", "A reflectance is a flat surface's at normal incidence, and the colour is that of its mirror reflection in daylight. They and ε are means over polarisations. The film is free-standing and has that mean ε, and the sunlight is AM1.5G. The sphere is far smaller than the wavelength, and a value for a range is a mean over photon energy.", "The lowest plasmon is taken as the first energy at which ε₁ rises through zero with an ε₂ under 2, or under 5 if that zero is sharp. The strongest peak of energy loss can lie far higher. Over 8 eV ε₁ often grazes zero, so the plasmon can be many eV wide, and another zero could have counted. Its energy hasn't been tested against measurement."], "values": {"unscreened_plasma_energy_of_free_electrons_eV": 3.9, "least_unscreened_plasma_energy_over_polarisations_eV": 2.71, "polarisation_of_plasmon_and_onset": "in the direction in which the crystal conducts best", "lowest_plasmon_eV": 19.33, "interband_onset_eV": null, "reflectance_percent": {"450 nm": 52, "550 nm": 52, "633 nm": 51, "650 nm": 51}, "permittivity_at_633_nm": {"ε1": 11, "ε2": 21}, "interband_ε2": {"0.5 eV": 4.6, "0.75 eV": 8.0, "1 eV": 15, "1.25 eV": 17, "1.5 eV": 21, "2 eV": 21, "3 eV": 15, "5 eV": 12}, "colour_CIELAB": {"L*": 77, "a*": -1, "b*": 0, "C*": 1}, "sunlight_absorbed_by_an_opaque_piece_percent": 50, "daylight_through_a_10_nm_film_percent": 21, "width_of_hyperbolic_range_eV": 0.12, "absorption_of_a_small_sphere_in_water_um2_per_um3": {"400 to 700 nm": 10, "700 to 1350 nm": 3.3}, "mean_interband_ε2_from_800_to_2500_nm": 14}, "structure": {"cell": {"a": 5.542, "b": 3.631, "c": 6.257, "beta": 90.32}, "sites": [["Rh", "2e", 0.0001, 0.25, 0.3005], ["Pt", "2e", 0.5009, 0.25, 0.2031], ["Ge", "2e", 0.1798, 0.25, 0.9198], ["Ge", "2e", 0.7006, 0.25, 0.5831]], "relaxed_in": "r²SCAN", "starting_structure": "a calculated one from the Open Quantum Materials Database"}, "ground_state": {"method": "r²SCAN", "program": "dft", "energy_above_hull_meV_per_atom": 0, "magnetic_order": "none"}, "notes_on_the_results": {"notes": ["The free electrons' plasma energy is 3.90 eV (5.3 along b, 3.1 at 5° from c and 2.7 nearly perpendicular to the bc plane). The plasmon is given for light polarised in the direction in which the crystal conducts best. That polarisation's ε₁ first rises through zero at 0.87 eV, but with an ε₂ of 12 that is too damped to count as a plasmon. The lowest zero that is sharp, or has little loss, is the plasmon at 19.33 eV.", "Up to 8 eV, the mean ε₂ of the transitions between bands has a local peak of 22 at 1.7 eV. For light polarised in the direction in which the crystal conducts best, the ε₂ of the transitions between bands is already over 1 at 0.3 eV, the lowest energy that is looked at, so no onset is given. A clear window, in which it stays under 1 just above the plasmon, is looked for only where the plasmon lies under 5 eV.", "At 633 nm, by axis, ε is 2.2 + 25i along b, 12 + 27i along c and 18 + 11i along a. Depending on the polarisation, the reflectance runs from 43 to 56%, a contrast of 13 points.", "The absorption of a small sphere of it in water has no strong, clear peak between 0.5 and 5 eV, but rises to 42 μm² per μm³ by 5 eV. The sphere's plasmon needs ε₁ near −3.5 and a small ε₂.", "From 0.65 eV to 0.77 eV the crystal is hyperbolic: ε₁ is negative for one polarisation and positive for another, and in both larger in size than ε₂. The loss matters least at 0.73 eV, where ε is −19 + 12i along b and 9.7 + 6.3i along a. Its lower end is set by the positive ε₁, and just beyond it ε is 13 + 13i perpendicular to the ab plane. Its upper end is set by the negative ε₁, and just beyond it ε is −11 + 12i along b."]}, "run_times": {"this_property": ["r²SCAN single point with independent-particle optics (8 atoms, 480 k-points, 240-point k-mesh for the optics, 123 bands, k·p interpolation between the k-points): 97 s on 4 vCPUs (AMD EPYC)."]}}